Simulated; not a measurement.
{"formula": "RbSbS3", "space_group": "P2_1", "property": "relaxed structure and formation energy", "method": {"name": "r²SCAN+rVV10", "program": "dft", "known_error": "On compounds with a large volume per atom in our tests, it missed measured formation enthalpies by 0.06 eV per atom and volumes by 1.7% on average. Its competing phases and elements may have used any of our builds. Put on one zero, their energies agreed within 0.13 meV per atom in nine of ten, but about one magnetic run in fifty ended in another state."}, "notes": ["A learned potential took the relaxation's first steps, and DFT finished it. No distortion of lower symmetry was looked for, except any that an order of spins or orbitals brings, so the crystal may be unstable against one.", "The values with spin–orbit coupling rest on a further run, with no atom moved. All the others leave it out.", "The hull is built from a list of measured and predicted phases of these elements, in the same method. Most of those were relaxed by a learned potential and then loosely by DFT, which in a few left the potential's cell as it was.", "A label such as S1 counts that element's sites, in the structure's order.", "The formation energy is relative to bcc Rb, rhombohedral Sb and orthorhombic S₈.", "The gap in r²SCAN+rVV10 is typically 20 to 30% too narrow, by our tests."], "structure": {"cell": {"a": 4.766, "b": 7.685, "c": 8.094, "beta": 98.46}, "sites": [["Rb", "2a", 0.0471, 0, 0.1868], ["Sb", "2a", 0.2724, 0.0265, 0.7506], ["S", "2a", 0.1064, 0.362, 0.4384], ["S", "2a", 0.4028, 0.558, 0.4694], ["S", "2a", 0.4917, 0.8069, 0.9207]], "relaxed_in": "r²SCAN+rVV10", "before_relaxation": {"source": "a calculated one from the Alexandria database", "space_group": "P2_1", "cell": {"a": 4.886, "b": 8.077, "c": 8.329, "beta": 100.69}, "sites": [["Rb", "2a", 0.0523, 0, 0.1879], ["Sb", "2a", 0.2852, 0.0107, 0.7525], ["S", "2a", 0.1061, 0.3571, 0.4373], ["S", "2a", 0.3975, 0.5438, 0.4588], ["S", "2a", 0.4987, 0.7992, 0.9253]]}}, "values": {"formation_energy_eV_per_atom": -0.661, "energy_above_hull_meV_per_atom": 40, "cohesive_energy_eV_per_atom": 3.23, "band_gap_eV": 1.92, "gap_is_direct": false, "least_direct_gap_eV": 1.94, "density_g_per_cm3": 3.44, "volume_Å3_per_atom": 29.33, "magnetic_order": "none", "formation_energy_with_spin_orbit_eV_per_atom": -0.658, "band_gap_with_spin_orbit_eV": 1.87, "least_direct_gap_with_spin_orbit_eV": 1.92, "dimensions_of_bonding": 3, "is_polar": true, "nearest_neighbours_Å": {"S–S": 2.06, "Sb–S": 2.33, "Rb–S": 3.39}, "neighbours": {"Rb": "8 S at 3.39 to 3.78 Å [1 more S at 4.30 Å]", "Sb": "3 S (1 at 2.33, 1 at 2.53 and 1 at 2.54 Å) [SbS₃ trigonal pyramid]", "S1": "1 S at 2.06 Å, 1 Sb at 2.53 Å (S–S–Sb 97°) and 2 Rb at 3.39 and 3.43 Å", "S2": "1 S at 2.06 Å, 1 Sb at 2.54 Å (S–S–Sb 109°) and 2 Rb at 3.56 and 3.78 Å", "S3": "1 Sb at 2.33 Å and 4 Rb at 3.42 to 3.56 Å"}, "shortest_distances_of_other_pairs_Å": {"Rb–Sb": 3.84}, "lowest_mixture_of_other_formulas": [{"formula": "RbSb2S4", "space_group": "P-1", "share_of_atoms": 0.56, "formation_energy_eV_per_atom": -0.63, "structure_is_by_analogy": true}, {"formula": "Rb3SbS4", "space_group": "Pnma", "share_of_atoms": 0.32, "formation_energy_eV_per_atom": -1.087, "structure_is_from": "the Materials Project"}, {"formula": "S", "share_of_atoms": 0.12}], "energy_above_that_mixture_meV_per_atom": 40}, "notes_on_the_results": {"notes": ["Learned potentials relaxed some other structures of this formula and put them higher, and DFT didn't calculate them. The nearest is in space group Immm, and is estimated to lie about 70 meV per atom higher.", "The relaxed crystal is itself among the listed phases, one from Alexandria.", "No moments survive from a start with parallel spins.", "The band gap is indirect, from a point near k = (0.35, 0, 0.4) to the zone-boundary point k = (0.5, 0, 0). The least direct gap lies at the zone-boundary point k = (0.5, 0, 0). Here k is in the reciprocal axes of the conventional cell."]}, "run_times": {"relaxation_and_ground_state": ["The learned potential PET-MAD, first guess at the structure, which DFT may not use (10 atoms): 11 s on 4 vCPUs (AMD EPYC).", "r²SCAN+rVV10 single point, 3 runs (10 atoms): from 6 s (24 k-points) to 26 s (144 k-points) on 4 vCPUs, summing to 57 s.", "r²SCAN+rVV10 relaxation (10 atoms, 36 k-points, 7 steps): 14 s on 4 vCPUs (AMD EPYC 9R45).", "r²SCAN+rVV10 single point with band energies, 2 runs (10 atoms, 45 k-points): 16 s (bands at 16 k-points) and 2.3 min (bands at 101 k-points) on 4 vCPUs (AMD EPYC).", "r²SCAN+rVV10+SOC single point with band energies (10 atoms, 24 k-points, bands at 13 k-points): 39 s on 4 vCPUs (Intel Xeon 6975P-C).", "Together these used 18 vCPU-minutes."]}}